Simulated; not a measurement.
{"formula": "NdPuN2I", "space_group": "P2_1/m", "property": "orbital make-up of the electronic states", "method": {"name": "r²SCAN, with Löwdin's projections of the states", "program": "our DFT code", "known_error": "In our tests on 61 crystals, our DFT code and VASP agreed within 0.05 eV on a centre and 1 point on a share nine times in ten, but another choice of orbitals often changes a share by 10 to 60% of itself, and typically moves a centre by 0.1 eV, or by 0.3 for an early metal's d and 0.7 for a metal's p."}, "notes": ["Our DFT code projects the states on free atoms' orbitals, made orthogonal by Löwdin's method, and our own script averages over energy, so counts and shares are approximate.", "A shell's centre is the mean energy of the middle 80% of its filled states, over all its element's atoms, and its marks are the means around their 10% and 90% points. Its count includes its share of the bonds, so a formally empty shell has one too.", "What a shell has below the lowest energy that is counted, as in the 2s bands of N, O and F, is left out, so its count can be short.", "Energies are from the valence-band top, and states are counted down to −12 eV. A shell may have gaps between its marks, so its centre is a mean and needn't be a level. Weight in a distant band can pull a mark far out, and the centre too.", "In reality the 5f states of Pu are much changed by spin–orbit coupling and by correlation, which are left out, so their figures are only a rough guide.", "The shares of the highest filled and the lowest empty state are means over any states that are degenerate with them. Those within 0.3 eV can differ, since a flatter band nearby can outweigh that state.", "The rest of the states lies in shells that aren't named, such as most elements' outer s, or in no orbital, as between the atoms. Most metals' empty p shells aren't projected on, so their neighbours' counts and shares take in part of that weight.", "The d shells of Nd and Pu are wide enough to take in part of the neighbours' states, so their weight in the filled states can be too high.", "These states are calculated without spin–orbit coupling, which would split I 5p.", "The remaining notes are on the crystal's structure and ground state.", "Nd is calculated as trivalent, with its 4f electrons held in the core, so their moment and levels are left out. Its PAW file is pslibrary's, regenerated with an added f projector that was set by agreement with VASP.", "A partly filled 5f shell has several states in r²SCAN, and a calculation can end in one that is up to 0.1 eV per atom above the lowest, with another gap and another ranking of the magnetic orders.", "r²SCAN puts the filled 5f levels of plutonium too high and the empty ones too low, so the real gap may be much wider than r²SCAN's, as it was by 1.5 to 2 eV in our tests of three dioxides.", "With spin–orbit coupling a gap in r²SCAN is usually too narrow, so it needn't be nearer the real one than the gap without.", "The ground state's values with spin–orbit coupling are our DFT code's without it, plus the changes that VASP finds in r²SCAN, since our DFT code can't add it with our PAW files that hold 4f electrons in the core.", "r²SCAN can choose the wrong magnetic order, or give one to a crystal that really has none."], "caution": "The crystal's structure or ground state is in some doubt; see the notes after the results.", "values": {"filled_shells": {"Nd 5d": {"electrons_per_atom": 1.5, "centre_eV": -2.86, "lower_mark_eV": -4.4, "upper_mark_eV": -1.6}, "Pu 6d": {"electrons_per_atom": 1.7, "centre_eV": -3.19, "lower_mark_eV": -4.9, "upper_mark_eV": -1.5}, "Pu 5f": {"electrons_per_atom": 5.0, "centre_eV": -1.34, "lower_mark_eV": -2.9, "upper_mark_eV": -0.3}, "N 2p": {"electrons_per_atom": 3.8, "centre_eV": -2.55, "lower_mark_eV": -3.7, "upper_mark_eV": -1.2}, "I 5p": {"electrons_per_atom": 5.3, "centre_eV": -3.78, "lower_mark_eV": -4.6, "upper_mark_eV": -2.6}}, "shares_within_0.3_eV_of_the_valence_band_top_percent": {"Pu 5f": 65, "N 2p": 24, "Nd 5d": 4, "Pu 6d": 3, "I 5p": 1, "the rest": 3}, "shares_within_0.3_eV_of_the_conduction_band_bottom_percent": {"Pu 5f": 84, "N 2p": 6, "Pu 6d": 4, "Nd 5d": 3, "I 5p": 1, "the rest": 2}, "shares_of_the_highest_filled_state_percent": {"Pu 5f": 59, "N 2p": 30, "Nd 5d": 4, "Pu 6d": 4, "I 5p": 1, "the rest": 2}, "shares_of_the_lowest_empty_state_percent": {"Pu 5f": 89, "N 2p": 3, "Pu 6d": 3, "Nd 5d": 2, "the rest": 2}}, "structure": {"cell": {"a": 7.382, "b": 4.208, "c": 8.015, "beta": 106.46}, "sites": [["Nd", "2e", 0.1518, 0.25, 0.417], ["Pu", "2e", 0.1376, 0.25, 0.9108], ["N", "2e", 0.9759, 0.25, 0.1045], ["N", "2e", 0.9969, 0.25, 0.6389], ["I", "2e", 0.5363, 0.25, 0.2582]], "relaxed_in": "r²SCAN", "starting_structure": "a calculated one from the Alexandria database"}, "ground_state": {"method": "r²SCAN", "program": "our DFT code", "energy_above_hull_meV_per_atom": 0, "magnetic_order_without_4f_moments": "antiferromagnetic", "kind_of_order_is_decided_in_this_method": false}, "notes_on_the_results": {"notes": ["The remaining notes are on the crystal's structure and ground state.", "The ground state's moments on plutonium are the spins alone, without the orbital moments that spin–orbit coupling brings. The real moments on plutonium, and their order, may be quite different, or they may vanish.", "In its magnetic order, a distortion strains the crystal by up to 0.3% and shifts atoms by up to 0.03 Å, which is averaged out in the structure that is given.", "The ground state's band edges weren't searched for again with spin–orbit coupling, so its gap with that may be too wide."]}, "run_times": {"this_property": ["Our DFT code, r²SCAN single point with density of states (40 atoms, 36 k-points, 210-point k-mesh for the density of states, spin-polarised): 12 min on 16 vCPUs (AMD EPYC)."]}}